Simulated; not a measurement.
{"formula": "Ce5SmN6", "space_group": "C2/m", "property": "relaxed structure and formation energy", "method": {"name": "r²SCAN", "program": "our DFT code", "known_error": "On compounds of trivalent lanthanides with 4f in the core in our tests, it missed measured volumes by 1.5% and five formation enthalpies by 0.1 eV per atom on average. Its competing phases and elements may have used any of our builds. Put on one zero, their energies agreed within 0.13 meV per atom in nine of ten, but about one magnetic run in fifty ended in another state."}, "notes": ["A learned potential took the relaxation's first steps, and DFT finished it. No distortion of lower symmetry was looked for, except any that an order of spins or orbitals brings, so the crystal may be unstable against one.", "The hull is built from a list of measured and predicted phases of these elements, in the same method. Most of those were relaxed by a learned potential and then loosely by DFT, which in a few left the potential's cell as it was.", "The states at the Fermi level are averaged over about 0.1 eV.", "A label such as Ce1 counts that element's sites, in the structure's order.", "The formation energy is relative to fcc Ce, rhombohedral Sm and N₂ molecules.", "Our list of phases has no other structure of this formula, so none was compared.", "Sm is calculated as trivalent, with its 4f electrons held in the core, so their moment and levels are left out. Its PAW file is pslibrary's, regenerated with an added f projector that was set by agreement with VASP.", "Holding 4f in the core leaves false steps in formation energy from one lanthanide to the next. The energy above the hull mostly cancels these steps. r²SCAN leaves the 4f electron of trivalent Ce at the Fermi level, which can make an insulator a metal. A partly filled 4f shell has several states in r²SCAN, and a calculation can end in one that is up to 0.1 eV per atom above the lowest. A frozen 4f shell overstates the lanthanides' contraction.", "r²SCAN can give a metal moments that are too large, or that the real one lacks, and can choose the wrong order.", "The moment on Ce is the spin alone, without the orbital moment, which opposes the spin and is usually larger."], "caution": "Some of these results are doubtful; see the notes after them.", "structure": {"cell": {"a": 6.213, "b": 10.756, "c": 6.212, "beta": 109.48}, "sites": [["Ce", "2a", 0, 0, 0], ["Ce", "4g", 0, 0.3336, 0], ["Ce", "4h", 0, 0.1667, 0.5], ["Sm", "2d", 0, 0.5, 0.5], ["N", "4i", 0.2486, 0, 0.7521], ["N", "8j", 0.2483, 0.1678, 0.2486]], "relaxed_in": "r²SCAN", "before_relaxation": {"source": "a calculated one from the Alexandria database", "space_group": "C2/m", "cell": {"a": 6.183, "b": 10.71, "c": 6.185, "beta": 109.44}, "sites": [["Ce", "2a", 0, 0, 0], ["Ce", "4g", 0, 0.3334, 0], ["Ce", "4h", 0, 0.1667, 0.5], ["Sm", "2d", 0, 0.5, 0.5], ["N", "4i", 0.2454, 0, 0.7528], ["N", "8j", 0.2465, 0.1695, 0.2476]]}}, "values": {"formation_energy_eV_per_atom": -1.709, "energy_above_hull_meV_per_atom": 1, "band_gap_eV": 0.0, "states_at_fermi_level_per_eV_per_atom": 0.87, "unenhanced_sommerfeld_coefficient_mJ_per_K2_per_mol_of_atoms": 2.05, "density_g_per_cm3": 7.93, "volume_Å3_per_atom": 16.31, "magnetic_order_without_the_4f_moments_of_Sm": "ferromagnetic", "kind_of_order_is_decided_in_this_method": false, "net_moment_without_the_4f_moments_of_Sm_μB_per_formula_unit": 3.28, "dimensions_of_bonding": 3, "is_polar": false, "nearest_neighbours_Å": {"Ce–N": 2.52, "Sm–N": 2.55}, "neighbours": {"Ce1": "6 N (2 at 2.52 and 4 at 2.54 Å), 10 Ce at 3.59 Å and 2 Sm at 3.59 Å [CeN₆ octahedron]", "Ce2": "6 N (2 at 2.52, 2 at 2.53 and 2 at 2.54 Å), 10 Ce (1 at 3.58 and 9 at 3.59 Å) and 2 Sm at 3.58 Å [CeN₆ octahedron]", "Ce3": "6 N (4 at 2.53 and 2 at 2.54 Å), 3 Sm (1 at 3.58 and 2 at 3.59 Å) and 9 Ce at 3.59 Å [CeN₆ octahedron]", "Sm": "6 N at 2.55 Å and 12 Ce (6 at 3.58 and 6 at 3.59 Å) [SmN₆ octahedron]", "N1": "5 Ce (1 at 2.52, 2 at 2.53 and 2 at 2.54 Å) and 1 Sm at 2.55 Å", "N2": "5 Ce (1 at 2.52, 2 at 2.53 and 2 at 2.54 Å) and 1 Sm at 2.55 Å"}, "lowest_mixture_of_other_formulas": [{"formula": "CeN", "space_group": "Fm-3m", "share_of_atoms": 0.556, "formation_energy_eV_per_atom": -1.7, "structure_is_from": "the Materials Project"}, {"formula": "Ce5Sm3N8", "space_group": "R-3m", "share_of_atoms": 0.444, "formation_energy_eV_per_atom": -1.723, "structure_is_from": "Alexandria"}], "energy_above_that_mixture_meV_per_atom": 1}, "notes_on_the_results": {"notes": ["Through their 6 N, Ce1 and Ce2 each share edges with 10 Ce and 2 Sm, and corners with 4 Ce (Ce–N–Ce 179°) and 2 Sm. Through its 6 N, Ce3 shares edges with 9 Ce and 3 Sm, and corners with 6 Ce (Ce–N–Ce 179°). Through its 6 N, Sm shares edges with 12 Ce, and corners with 6 Ce.", "The relaxed crystal is itself among the listed phases, one from Alexandria.", "The magnetic order is undecided, since the lowest states are too close to rank with confidence."]}, "run_times": {"relaxation_and_ground_state": ["The learned potential PET-OMat, first guess at the structure, which DFT may not use (12 atoms): 6 s on 4 vCPUs (Intel Xeon).", "Our DFT code, r²SCAN single point, 2 runs (12 atoms): 23 s (60 k-points, spin-polarised) and 23 s (192 k-points, light settings) on 4 vCPUs (Intel Xeon).", "Our DFT code, r²SCAN single point, 31 runs (spin-polarised): from 10 s (12 atoms, 192 k-points, light settings) to 88 s (24 atoms, 256 k-points) on 16 vCPUs (Intel Xeon), summing to 18 min.", "Our DFT code, r²SCAN relaxation, 2 runs (spin-polarised): 54 s (12 atoms, 6×6×6 k-mesh, 5 steps) and 2.1 min (24 atoms, 256 k-points, 4 steps) on 16 vCPUs (Intel Xeon).", "Our DFT code, r²SCAN single point with band energies (12 atoms, 8×8×8 k-mesh, bands at 306 k-points, spin-polarised): 39 s on 16 vCPUs (Intel Xeon).", "Together these used 5.9 vCPU-hours."]}}